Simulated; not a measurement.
{"formula": "SiP2Se6", "space_group": "R3", "property": "Seebeck coefficient against doping and temperature", "of": {"carriers": "electrons"}, "method": {"name": "Boltzmann equation at a constant relaxation time, on r²SCAN's bands with spin–orbit coupling and without rVV10", "program": "The DFT code and BoltzTraP2 26.3.1", "known_error": "In our only tests with gaps over 1 eV in r²SCAN, on three oxides and TiCoSb, whose gaps reach 2.2 eV, it fell short of all 14 measured coefficients, typically by a third."}, "notes": ["BoltzTraP2 interpolated the bands from 321 k-points that symmetry leaves distinct, and misses further points near the edges by about 1 meV.", "Each mass is that of one parabolic band with as many electrons and the same conductivity or Seebeck coefficient.", "The values without an axis are for grains of all orientations side by side.", "While one sign of carrier conducts, the coefficient depends on how the relaxation time changes with energy, and not on its length. The second set of values has scattering in proportion to the density of states, which in doped crystals missed measurements by more, nearly always falling short, and sometimes had the wrong sign.", "Doping only moves the Fermi level in the static crystal's bands, which is crude at 10²¹ per cm³. Phonon drag and polarons are left out, and whether the crystal can be so doped or so heated isn't calculated.", "The remaining notes are on the crystal's structure and ground state.", "The gap in r²SCAN+rVV10 is typically 20 to 30% too narrow, by our tests."], "caution": "Some of these results are doubtful; see the notes after them.", "structure": {"cell": {"a": 6.192, "c": 19.781}, "sites": [["Si", "3a", 0, 0, 0], ["P", "3a", 0, 0, 0.2768], ["P", "3a", 0, 0, 0.3874], ["Se", "9b", 0.0062, 0.3055, 0.0821], ["Se", "9b", 0.0055, 0.703, 0.9169]], "relaxed_in": "r²SCAN+rVV10", "starting_structure": "a calculated one from the Alexandria database"}, "values": {"net_doping_per_cm3": [1e+18, 1e+19, 1e+20, 1e+21], "seebeck_coefficient_microvolt_per_K": {"300 K": [-322, -144, -43, -75], "600 K": [-426, -237, -114, -103], "900 K": [-530, -340, -191, -119]}, "seebeck_coefficient_with_scattering_by_density_of_states_microvolt_per_K": {"300 K": [-267, -96, 0, 73], "600 K": [-356, -167, -20, 83], "900 K": [-432, -238, -69, 55]}, "seebeck_coefficient_by_axis_microvolt_per_K": {"a": {"300 K": [-321, -142, -40, -85], "600 K": [-424, -235, -116, -114], "900 K": [-533, -343, -198, -129]}, "c": {"300 K": [-326, -148, -48, -39], "600 K": [-430, -241, -107, -60], "900 K": [-522, -330, -170, -76]}}, "conductivity_over_relaxation_time_1e18_per_ohm_m_s": {"300 K": [0.099, 0.94, 6.4, 25], "600 K": [0.082, 0.78, 5.3, 22], "900 K": [0.054, 0.51, 3.9, 19]}, "conductivity_over_relaxation_time_by_axis_1e18_per_ohm_m_s": {"a": {"300 K": [0.11, 1.1, 6.9, 30], "600 K": [0.091, 0.87, 5.8, 26], "900 K": [0.06, 0.57, 4.4, 23]}, "c": {"300 K": [0.073, 0.7, 5.4, 16], "600 K": [0.062, 0.6, 4.3, 14], "900 K": [0.041, 0.39, 2.9, 11]}}, "undoped_seebeck_coefficient_microvolt_per_K": {"900 K": -528}, "undoped_seebeck_coefficient_with_scattering_by_density_of_states_microvolt_per_K": {"900 K": -664}, "undoped_seebeck_coefficient_by_axis_microvolt_per_K": {"a": {"900 K": -489}, "c": {"900 K": -654}}, "undoped_conductivity_over_relaxation_time_1e18_per_ohm_m_s": {"900 K": 0.004}, "undoped_conductivity_over_relaxation_time_by_axis_1e18_per_ohm_m_s": {"a": {"900 K": 0.0046}, "c": {"900 K": 0.0028}}, "undoped_carriers_of_each_sign_per_cm3": {"900 K": 6.5e+16}, "fermi_level_above_the_conduction_band_bottom_eV": {"300 K": [-0.03, 0.05, 0.23, 0.42], "600 K": [-0.13, 0.0, 0.19, 0.39], "900 K": [-0.27, -0.09, 0.11, 0.35]}, "conductivity_mass_in_electron_masses": {"300 K": [0.28, 0.3, 0.44, 1.1], "600 K": [0.34, 0.36, 0.53, 1.3], "900 K": [0.53, 0.55, 0.72, 1.5]}, "seebeck_mass_in_electron_masses": {"300 K": [0.26, 0.27, 0.31, 2.6], "600 K": [0.29, 0.3, 0.45, 1.9], "900 K": [0.45, 0.47, 0.64, 1.5]}, "highest_power_factor_over_relaxation_time_1e10_W_per_m_K2_s": {"300 K": 14, "600 K": 23, "900 K": 27}, "doping_at_that_power_factor_per_cm3": {"300 K": 1e+21, "600 K": 1e+21, "900 K": 1e+21}, "seebeck_coefficient_at_that_power_factor_microvolt_per_K": {"300 K": -75, "600 K": -103, "900 K": -120}, "with_a_coefficient_of_at_least_100_microvolt_per_K": {"highest_power_factor_over_relaxation_time_1e10_W_per_m_K2_s": {"300 K": 1.9}, "doping_at_that_power_factor_per_cm3": {"300 K": 1e+19}, "seebeck_coefficient_at_that_power_factor_microvolt_per_K": {"300 K": -141}}, "gap_of_these_bands_eV": 1.29}, "ground_state": {"method": "r²SCAN+rVV10", "program": "dft", "energy_above_hull_meV_per_atom": 12, "magnetic_order": "none"}, "notes_on_the_results": {"notes": ["The bands have a gap of 1.29 eV, against a gap of 1.31 eV without spin–orbit coupling.", "Within 0.3 eV of their bottom, the conduction bands have minima at Γ (one valley).", "The undoped values hang on the gap, and the coefficient above all on the assumption that electrons and holes have the same relaxation time. At 900 K they hold only for a perfect crystal, since a real one's defects can outnumber so few carriers. At 300 and 600 K the gap is too wide for the sums to give them.", "The highest power factor is sought among the dopings of 10¹⁷ to 10²¹ per cm³ that give the coefficient the carriers' own sign, and leave the Fermi level within 0.5 eV of the gap. At 300 and 600 K it is still rising at one of those limits. At 300 K its coefficient is under 100 μV/K in size, so the carriers' own conduction of heat would leave a poor thermoelectric."]}, "run_times": {"this_property": ["r²SCAN single point, 2 runs (9 atoms): 8 s (50 k-points) and 15 s (196 k-points) on 4 vCPUs (AMD EPYC).", "r²SCAN single point with band energies, 3 runs (9 atoms, 50 k-points): from 11 s (bands at 18 k-points) to 19 s (bands at 64 k-points) on 4 vCPUs (AMD EPYC), summing to 41 s.", "r²SCAN+SOC single point with band energies, 3 runs (9 atoms, 50 k-points): from 29 s (bands at 35 k-points) to 92 s (bands at 196 k-points) on 16 vCPUs (Intel Xeon), summing to 2.8 min.", "BoltzTraP2, band interpolation and Boltzmann transport (9 atoms, 16 bands, 321 irreducible k-points): 6 s on 4 vCPUs (AMD EPYC).", "BoltzTraP2, band interpolation and search for valleys (9 atoms, 16 bands, 321 irreducible k-points): 4 s on 4 vCPUs (AMD EPYC).", "Together these used 50 vCPU-minutes."]}}